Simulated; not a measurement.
{"material": "amorphous Hf₇₈Y₁₅Zr₇ oxide", "nominal_atomic_percent": {"Hf": 26.67, "O": 65.81, "Y": 5.13, "Zr": 2.39}, "how_its_cells_were_made": "The learned potential PET-MAD-S 1.6 cooled 6 melts of about 101 atoms (starting temperature 4300 to 4500 K) at 96 to 300 K/ps, with its pressure corrected to DFT's, to 45% of their starting temperature, and then to 300 K in a few ps. VASP, in r²SCAN+rVV10 without spin, then relaxed each glass's atoms and volume at 0 K. Springs kept the hot anions from pairing. So fast a quench leaves more disorder than a real glass has, and the composition may really crystallise or unmix.", "cell": "Number 6 of 6. One cell's values scatter about the glass's.", "atoms_in_the_cell": {"Hf": 27, "O": 67, "Y": 6, "Zr": 2}, "structure": {"method": "A learned potential's quench, last relaxed in r²SCAN+rVV10 by our DFT code.", "cubic_cell_side_angstrom": 10.983, "positions_angstrom": {"Hf": [[8.37, 10.18, 6.0], [9.4, 2.23, 7.01], [8.14, 7.78, 8.45], [7.01, 2.42, 4.73], [2.4, 2.65, 3.48], [4.25, 1.54, 6.62], [5.23, 6.28, 10.71], [6.74, 9.4, 0.58], [0.19, 0.23, 4.23], [8.12, 8.61, 3.2], [3.08, 3.77, 8.68], [4.11, 10.94, 3.88], [5.14, 3.0, 1.45], [0.05, 10.46, 0.94], [4.17, 7.92, 2.56], [5.69, 7.98, 5.6], [9.91, 7.13, 0.7], [9.15, 10.96, 9.27], [3.77, 0.3, 0.46], [1.54, 0.76, 9.17], [9.06, 5.4, 5.52], [8.05, 4.08, 10.96], [4.13, 4.89, 5.04], [8.18, 1.28, 1.82], [6.11, 1.91, 9.39], [10.24, 3.11, 3.02], [2.48, 9.16, 6.5]], "O": [[10.66, 6.56, 5.27], [3.74, 6.6, 1.11], [10.59, 1.52, 8.53], [8.04, 1.51, 8.67], [3.74, 4.02, 2.48], [7.74, 1.06, 6.16], [5.01, 3.07, 7.87], [0.45, 8.46, 0.36], [8.72, 1.86, 3.79], [4.85, 6.48, 3.83], [5.28, 6.14, 6.31], [2.63, 1.87, 7.79], [2.15, 7.48, 3.11], [4.18, 9.9, 1.95], [6.0, 4.82, 0.96], [0.03, 10.39, 9.81], [1.77, 2.72, 10.04], [9.46, 4.13, 9.58], [4.14, 5.22, 9.56], [2.19, 0.59, 3.68], [5.74, 0.03, 10.72], [9.87, 7.35, 2.77], [8.25, 6.27, 7.13], [6.68, 6.65, 9.27], [1.56, 10.11, 7.88], [1.05, 3.52, 2.11], [4.35, 8.57, 7.06], [1.71, 0.47, 0.45], [8.9, 4.53, 3.7], [7.28, 10.52, 2.26], [6.63, 2.5, 2.69], [5.22, 8.35, 10.67], [9.1, 0.24, 0.26], [7.84, 3.63, 6.31], [3.38, 10.93, 5.84], [5.98, 4.18, 4.53], [9.37, 9.48, 7.74], [9.5, 9.57, 4.4], [3.16, 4.67, 6.87], [6.31, 7.89, 2.13], [2.16, 4.95, 4.36], [10.34, 4.01, 6.41], [0.54, 2.33, 4.38], [1.28, 4.88, 8.74], [3.33, 10.63, 9.63], [0.44, 9.7, 2.72], [8.36, 5.79, 0.98], [10.13, 0.63, 5.97], [8.59, 8.68, 1.08], [4.01, 1.47, 2.29], [7.56, 9.48, 9.64], [5.47, 0.57, 7.94], [1.06, 9.49, 5.14], [4.23, 8.94, 4.42], [6.73, 3.86, 9.49], [9.36, 3.05, 1.18], [7.03, 2.23, 0.33], [3.61, 2.82, 5.07], [9.73, 7.32, 9.6], [6.94, 9.45, 4.67], [6.95, 8.82, 7.08], [5.47, 1.1, 4.85], [0.41, 5.64, 0.56], [4.39, 2.25, 10.67], [7.67, 6.95, 4.46], [1.57, 7.49, 7.24], [10.37, 0.95, 2.37]], "Y": [[2.1, 5.5, 2.1], [6.46, 4.94, 7.67], [1.16, 5.4, 6.52], [5.26, 9.58, 8.76], [0.59, 8.4, 9.04], [6.89, 5.57, 2.96]], "Zr": [[0.4, 8.03, 3.92], [0.3, 4.07, 10.28]]}}, "density": {"method": "The volume that VASP's r²SCAN+rVV10 gave after the learned potential's quench.", "known_error": "It was 4% from the measured density (root mean square) in 45 oxide glasses and dense films.", "g_per_cm3": 8.28}, "thermal_conductivity": {"method": "Calculated by the harmonic theory of Allen and Feldman, in r²SCAN+rVV10 without spin, by our plane-wave PAW DFT code. That relaxed the cell's atoms again at its volume, to 0.003 eV/Å, and found its force constants by perturbation theory, at 500 eV and Γ. They were interpolated to 4×4×4 wavevectors, with the long-ranged forces of the Born charges. A mode's diffusivity sums its couplings to the others by the heat flux, and we gave that sum's delta function a Gaussian's standard deviation of 1.1 meV, which is four spacings of the lower half of the modes. The modes have Bose–Einstein statistics, and the structure is frozen at every temperature. Anharmonicity, the long free paths of sound waves, any electrons' heat and a film's interfaces are left out.", "known_error": "It usually reads low, and it failed its check on films. For about 55 bulk oxide glasses at room temperature, it gave a median 0.8 of the measured value, and 0.65 to 1.1 for eight in ten. About a quarter of those were measured as diffusivities, which we multiplied by our own heat capacities. For 19 oxide and nitride films the median was 0.8 too, but that range was 0.5 to 1.6, and it predicted the changes between one laboratory's films no better than assuming none. In–Zn and In–Ga–Zn oxides read 0.45 to 0.75, and no oxide of Hf or Zr could be checked. Other temperatures are nearly unchecked, and the cold values can be much lower still, as Si₃N₄'s was at 100 K.", "cautions": ["Some of these results are doubtful; see the notes after them."], "at_300_k_w_per_m_k": 0.865, "along_x_y_and_z_at_300_k_w_per_m_k": [0.824, 0.866, 0.905], "by_temperature_w_per_m_k": {"100 K": 0.448, "150 K": 0.608, "200 K": 0.724, "250 K": 0.807, "300 K": 0.865, "400 K": 0.936, "500 K": 0.975, "600 K": 0.998}, "notes_on_the_results": {"cautions": ["In this cell, the Bragg reflections are near or over our limit for a glass, so there may be some crystalline order."]}}, "dielectric_response": {"method": "Perturbation theory in r²SCAN+rVV10 by our DFT code, on a shifted 2×2×2 mesh, with the ions' part from the harmonic modes at Γ. One soft mode can dominate that part in a cell.", "known_error": "These weren't themselves checked against measurements. In 356 oxide cells both constants were a median 2% above those of a method in VASP, whose static constant erred by about 25% against measured oxides. That one was 1.6 to 1.8 times too high for five of nine films with much La or Zr, and only 0.4 to 0.6 of the four highest measured constants, those of Nb₂O₅, SrTa₂O₆, LaLuO₃ and a bismuth borate.", "electronic_dielectric_constant": 4.22, "static_dielectric_constant": 18.8, "mean_born_charges_e": {"Hf": 4.95, "O": -2.49, "Y": 3.86, "Zr": 5.02}}, "notes_on_the_results": {"remarks": ["2 of the 6 melts showed Bragg peaks at first, and ended amorphous only when cooled again, faster."]}, "run_times": ["r²SCAN+rVV10 relaxation, perturbation theory with a field and Allen–Feldman sums in our DFT code (102 atoms): 841 s on 16 vCPUs (AMD EPYC)."]}